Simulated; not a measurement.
{"formula": "Gd0.75Dy0.25VO3", "space_group": "Pnma", "property": "random alloy", "of": {"alloy": "Gd1-xDyxVO3", "x": 0.25}, "method": {"name": "r²SCAN+U (U = 1 eV on V) on a special quasirandom cell of 80 atoms, at 0 K and without the entropy of mixing; the gap is HSE06's without spin–orbit coupling, from that cell's highest filled level to its lowest empty one", "program": "Our DFT code, and icet 4.0 for the arrangement", "known_error": "In our tests on seven magnetic oxides of Ti or V, HSE06's gap was 0.9 to 2.2 eV wider than the measured one."}, "notes": ["The gap is that of one small arrangement, whose outermost levels may lie on a few atoms, so it can differ in a larger cell.", "Real 4f levels can lie within the gap, and absorb light below it.", "In our tests two codes' mixing energies differed by up to 1.3 meV per atom, which here would be 0.03 eV in the interaction parameter.", "All these orders and moments are of the electrons outside the 4f shells of Dy, which are held in the core. Real 4f moments add to or oppose them, and can outweigh them.", "r²SCAN+U can choose the wrong magnetic order for an end member, or give one to a crystal that really has none.", "The cell holds only 4 Dy atoms, so it is a rough stand-in for a random alloy.", "The distances are means over each shared site's 8 nearest atoms.", "Our list of phases has no other structure of this formula, so none was compared.", "Dy is calculated as trivalent, with its 4f electrons held in the core, so their moment and levels are left out. Its PAW file is pslibrary's, regenerated with an added f projector that was set by agreement with VASP.", "Holding 4f in the core leaves false steps in formation energy from one lanthanide to the next. In our tests against measurement, and relative to La₂O₃, the sesquioxides in plain r²SCAN are bound too weakly by 0.4 eV for each Pr, 0.25 for Nd and 0.1 for Sm, and too strongly by up to 0.1 for Tb to Er and 0.2 for Tm. Gd's and Lu's, with 4f in the valence, are 0.15 and 0.2 too weak on that scale. The steps are smaller in alloys. A frozen 4f shell overstates the lanthanides' contraction. In our r²SCAN tests against measured cells, insulators' volumes were typically 2% too large with Pr or Nd and 1 to 2% too small with Dy to Tm, against 0.5% too large with Y, La or Lu."], "structure": {"cell": {"a": 5.671, "b": 7.561, "c": 5.325}, "sites": [[{"Gd": 0.75, "Dy": 0.25}, "4c", 0.0684, 0.25, 0.4804], ["V", "4a", 0, 0, 0], ["O", "4c", 0.4651, 0.25, 0.6053], ["O", "8d", 0.1966, 0.5543, 0.6918]], "relaxed_in": "r²SCAN+U", "starting_structure": "one between the relaxed GdVO3 and DyVO3, both begun in the structure of GdVO3, which is a calculated one from the Materials Project"}, "values": {"band_gap_eV": 2.41, "mixing_energy_meV_per_atom": -1.1, "interaction_parameter_eV_per_shared_site": -0.03, "formation_energy_eV_per_atom": -3.256, "net_spin_moment_without_the_4f_moments_of_Dy_μB_per_atom": 0.65, "mean_sizes_of_spin_moments_in_atomic_spheres_without_the_4f_moments_of_Dy_μB": {"Gd": 6.84, "V": 1.5}, "density_g_per_cm3": 7.49, "volume_Å3_per_atom": 11.42, "volume_above_vegards_law_percent": -0.2, "mean_nearest_neighbour_distances_Å": {"Gd–O": 2.45, "Dy–O": 2.43}}, "ground_state": {"method": "r²SCAN+U", "program": "our DFT code", "energy_above_hull_meV_per_atom": 1}, "notes_on_the_results": {"notes": ["Holding 4f in the core leaves false steps in volume: in our tests it was about 2% too large with Pr or Nd and 1 to 2% too small with Dy to Tm, against about 0.5% too large with La, Y or Lu. So the end members' difference in size, and the mixing energy that comes from it, can be far off where that difference is small.", "The cell's spins were started in the ferrimagnetic order that was found for GdVO3, with its ions' orbitals filled as in the end members. Another cell, which was started in DyVO3's order, gave a mixing energy of 2.7 meV per atom, at x = 0.25. No other start was tried, so a lower state may exist, and a real alloy's spins may be disordered. The mixing energy is taken from each end member's own lowest state, which for DyVO3 is antiferromagnetic.", "Of its spins, 16 of the 16 on V ended against the net moment, and none had turned over.", "The structure is the supercell's average, in GdVO3's symmetry, and the atoms lie up to 0.06 Å from its sites. A learned potential took the relaxation's first steps, and DFT finished it.", "The formation energy is relative to ferromagnetic hcp Gd, hcp Dy, V's fitted energy and O₂'s fitted energy."]}, "run_times": {"this_property": ["Our DFT code, r²SCAN+U single point, 18 runs (20 atoms): from 19 s (90 k-points, light settings) to 3.8 min (36 k-points, spin-polarised) on 4 vCPUs, summing to 26 min.", "Our DFT code, r²SCAN+U single point, 58 runs (spin-polarised): from 23 s (20 atoms, 90 k-points, light settings) to 7.9 min (40 atoms, 48 k-points, light settings) on 16 vCPUs, summing to 2.0 h.", "Our DFT code, r²SCAN+U single point, 2 runs (80 atoms, 48 k-points, spin-polarised): 17 min to 2.3 h each on 32 vCPUs.", "Our DFT code, r²SCAN+U search for the lowest filling of the orbitals, 4 runs (20 atoms, 18 k-points, spin-polarised, light settings): 33 s to 16 min each on 4 vCPUs, summing to 23 min.", "Our DFT code, r²SCAN+U relaxation, 7 runs (spin-polarised): from 79 s (20 atoms, 54 k-points, 5 steps) to 94 min (80 atoms, 3×3×3 k-mesh, 7 steps) on 16 vCPUs, summing to 1.9 h.", "Our DFT code, r²SCAN+U relaxation (80 atoms, 3×3×3 k-mesh, spin-polarised, 6 steps): 4.1 h on 32 vCPUs (Intel Xeon).", "Our DFT code, r²SCAN+U single point with band energies, 9 runs (spin-polarised): from 41 s (20 atoms, 180 k-points, bands at 15 k-points) to 3.2 h (80 atoms, 48 k-points, bands at 60 k-points) on 16 vCPUs, summing to 9.0 h.", "The learned potential PET-OMat, first guess at the structure, which DFT may not use (20 atoms): 10 s on 4 vCPUs (AMD EPYC).", "The learned potential PET-OMat, relaxations of the shaken end members, with the choice of their supercell (80 atoms): 35 s on 4 vCPUs (AMD EPYC).", "icet and the learned potential PET-OMat, search for a special quasirandom structure, and its relaxation to start DFT from (80 atoms): 32 s on 4 vCPUs (AMD EPYC).", "Our DFT code, r²SCAN+U relaxation, with its SCF unconverged, 4 runs (80 atoms, 3×3×3 k-mesh, spin-polarised): from 53 min to 2.3 h (4 steps) on 16 vCPUs, summing to 5.3 h.", "Our DFT code, r²SCAN+U relaxation, unconverged, 3 runs (80 atoms, 3×3×3 k-mesh, spin-polarised, 6 steps): 3.2 to 4.8 h each on 32 vCPUs, summing to 11 h.", "Our DFT code, r²SCAN+U single point, with its SCF unconverged (80 atoms, 48 k-points, spin-polarised): 1.9 h on 32 vCPUs (Intel Xeon).", "Our DFT code, HSE06 single point (80 atoms, 8 k-points, spin-polarised): 3.8 h on 32 vCPUs (AMD EPYC).", "Together these used 1060 vCPU-hours.", "Its runs, timed or not, include those on its pure end members."]}}